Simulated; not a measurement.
{"formula": "ScNi2Pt", "space_group": "P4/mmm", "property": "orbital make-up of the electronic states", "method": {"name": "r²SCAN, with Löwdin's projections of the states", "program": "our DFT code", "known_error": "In our tests on 61 crystals, our DFT code and VASP agreed within 0.05 eV on a centre and 1 point on a share nine times in ten, but another choice of orbitals often changes a share by 10 to 60% of itself, and typically moves a centre by 0.1 eV, or by 0.3 for an early metal's d and 0.7 for a metal's p."}, "notes": ["Our DFT code projects the states on free atoms' orbitals, made orthogonal by Löwdin's method, and our own script averages over energy, so counts and shares are approximate.", "A shell's centre is the mean energy of the middle 80% of its filled states, over all its element's atoms, and its marks are the means around their 10% and 90% points. Its count includes its share of the bonds, so a formally empty shell has one too.", "Energies are from the Fermi level, and states are counted down to −12 eV, or −17 for Sc 3d. A shell may have gaps between its marks, so its centre is a mean and needn't be a level. Weight in a distant band can pull a mark far out, and the centre too.", "Densities of states are of both spins, and are converged to about 5%, except beside narrow peaks and in dips. Those at the Fermi level are averaged over about 0.1 eV, so beside a steep edge they take in its tail.", "The rest of the states lies in shells that aren't named, such as most elements' outer s, or in no orbital, as between the atoms. Most metals' empty p shells aren't projected on, so their neighbours' counts and shares take in part of that weight.", "The d shell of Sc is wide enough to take in part of the neighbours' states, so its weight in the filled states and at the Fermi level can be too high.", "These states are calculated without spin–orbit coupling, which would split Pt 5d.", "The remaining notes are on the crystal's structure and ground state.", "r²SCAN can give a metal moments that are too large, or that the real one lacks, and can choose the wrong order."], "values": {"filled_shells": {"Sc 3d": {"electrons_per_atom": 2.0, "centre_eV": -2.8, "lower_mark_eV": -5.2, "upper_mark_eV": -0.6}, "Ni 3d": {"electrons_per_atom": 8.8, "centre_eV": -1.74, "lower_mark_eV": -3.5, "upper_mark_eV": -0.7}, "Pt 5d": {"electrons_per_atom": 9.0, "centre_eV": -3.79, "lower_mark_eV": -5.1, "upper_mark_eV": -1.4}}, "states_at_the_fermi_level_per_eV_per_atom": 0.59, "mean_states_per_eV_per_atom_in_ranges_from_the_fermi_level": {"−1.5 to 0 eV": 1.59, "−0.3 to 0 eV": 0.54, "0 to 0.3 eV": 0.56, "0 to 1.5 eV": 0.32}, "shares_at_the_fermi_level_percent": {"Ni 3d": 69, "Pt 5d": 11, "Sc 3d": 7, "the rest": 12}, "states_at_the_fermi_level_per_eV_per_atom_of_its_element": {"Sc 3d": 0.16, "Ni 3d": 0.82, "Pt 5d": 0.27}}, "structure": {"cell": {"a": 3.801, "c": 3.769}, "sites": [["Sc", "1a", 0, 0, 0], ["Ni", "2e", 0, 0.5, 0.5], ["Pt", "1c", 0.5, 0.5, 0]], "relaxed_in": "r²SCAN", "starting_structure": "a calculated one from the Alexandria database"}, "ground_state": {"method": "r²SCAN", "program": "our DFT code", "energy_above_hull_meV_per_atom": 0, "magnetic_order": "ferromagnetic"}, "notes_on_the_results": {"notes": ["Within 1.5 eV of the Fermi level the density of states, per eV and atom and averaged over about 0.1 eV, is highest (3.33) at the lower end of that range. Within 1.5 eV of the Fermi level it is lowest (0.090) at +0.65 eV."]}, "run_times": {"this_property": ["Our DFT code, r²SCAN single point with density of states (4 atoms, 810 k-points, 17×17×17 k-mesh for the density of states, spin-polarised): 48 s on 4 vCPUs (AMD EPYC)."]}}